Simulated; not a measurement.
{"formula": "ZnTe", "space_group": "F-43m", "property": "the electronic and static permittivities, Born charges and optical vibrations at Γ", "method": {"name": "the dielectric response, starting from the crystal as relaxed in PBE0", "program": "our DFT code", "run_in": "PBE0", "by_quantity": ["birefringence: PBE0, of the electrons alone, at long wavelengths; in size", "refractive index: PBE0, of the electrons alone, at long wavelengths"], "in_general": "Perturbation theory gives the electronic permittivity and, except in most magnets, the Born charges. Where it can't take the ground state's functional, another stands in. Harmonic vibrations give the ions' part. Against measurements, r²SCAN's electronic permittivity was typically 5% off (HSE06's 2%), at worst 31% high or 66% low, and the top frequency 3%. Across 120 crystals, r²SCAN's static permittivity was typically 4% off below 20, and 21% above. Our DFT code gives the electrons' response and force constants. A repeat uses VASP. Our own scripts take slopes where runs give only forces or Berry phases, impose symmetry and sum rules, find the modes, and apply Gonze and Lee's formulas.", "caveats": ["Our DFT code calculated the response to a field and the vibrations at Γ by perturbation theory in PBE0, for the relaxed crystal. The field's k-mesh was a little too coarse. So the response is corrected by two thirds of the change that r²SCAN shows from that mesh to a converged one, since HSE06's electronic permittivity changed by about that share in our tests."]}, "structure": {"cell": {"a": 6.143}, "sites": [["Zn", "4a", 0, 0, 0], ["Te", "4c", 0.25, 0.25, 0.25]], "relaxed_in": "PBE0", "starting_structure": "a measured one from the Crystallography Open Database"}, "values": {"electronic_permittivity": 7.27, "static_permittivity": 10.0, "refractive_index": 2.696, "birefringence": 0, "lowest_optical_vibration_at_Γ_in_cm⁻¹": 175, "highest_vibration_at_Γ_without_the_longitudinal_shift_in_cm⁻¹": 175, "highest_vibration_at_Γ_with_the_longitudinal_shift_in_cm⁻¹": 206}, "notes_on_the_results": {"notes": ["Our DFT code calculated the response to a field and the vibrations at Γ by perturbation theory in PBE0, for the relaxed crystal. The field's k-mesh was a little too coarse. So the response is corrected by two thirds of the change that r²SCAN shows from that mesh to a converged one, since HSE06's electronic permittivity changed by about that share in our tests. Uncorrected, its mean is 7.14.", "Electronic permittivity ε∞, with the ions held: 7.27. Well below the gap and above the vibrations, the mean gives a refractive index of 2.696.", "Born charges in e, as means over directions: Zn +2.07, Te −2.07.", "Static permittivity, with the ions free and the cell held: 10.0. The ions' part comes from the vibration at 175 cm⁻¹, whose kinetic energy is 66% Zn and 34% Te.", "Optical vibrations at Γ, without the longitudinal shift, in cm⁻¹: 175* (×3). Those marked * are infrared-active. With the field that a long polar wave brings, the highest frequency in any direction is 206 cm⁻¹."]}, "run_times": {"this_calculation": ["Our DFT code, PBE0 DFPT Γ-point phonons with their ground state (2 atoms, 6×6×6 k-mesh): 28 s on 16 vCPUs (Intel Xeon).", "Our DFT code, PBE0 single point (2 atoms, 4×4×4 k-mesh): 3 s on 16 vCPUs (Intel Xeon).", "Our DFT code, PBE0 DFPT permittivity and Born charges with their ground state, 2 runs (2 atoms): 20 s (4×4×4 k-mesh) and 2.4 min (7×7×7 k-mesh) on 16 vCPUs (Intel Xeon).", "Our DFT code, r²SCAN DFPT permittivity and Born charges with their ground state, 2 runs (2 atoms): 10 s (7×7×7 k-mesh) and 21 s (6×6×6 k-mesh, 8×8×8 non-uniform k-mesh for the field's response in a reduced basis) on 4 vCPUs (Intel Xeon).", "Together these used 55 vCPU-minutes."]}}